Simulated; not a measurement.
{"formula": "Fr4CoO4", "space_group": "C2/m", "property": "electric field gradients and quadrupole couplings", "method": {"name": "r²SCAN+U+rVV10 (U = 2.3 eV on Co)", "program": "dft", "known_error": "In our tests on 74 crystals, none a known magnet or with a U, 83 quadrupole couplings lay typically 10% from the measured ones, but small ones can be far off, and in four salts with nearly degenerate d orbitals Fe's Mössbauer splittings were mostly 1.6 to 3 times too large."}, "notes": ["The gradients are for atoms at rest. Vzz is the tensor's principal value of largest size. A coupling is the size of eQVzz/h, for the isotope's tabulated quadrupole moment Q (Stone, IAEA, INDC(NDS)-0833, 2021). A site's number counts its element's sites in the structure's order.", "We haven't compared a gradient at Fr1 and Fr2 with measurement, so the known error doesn't cover it.", "The gradients are those of the magnetic state, whose order, uneven filling of the orbitals or slight distortion can give a site a gradient or an asymmetry that the structure's symmetry forbids. Where it makes a site's atoms differ, the largest is given. An NQR line leaves out the hyperfine field of that order, which would split it.", "The values leave out spin–orbit coupling.", "The remaining notes are on the crystal's structure and ground state.", "Nearly all the compounds of Fr from which the hull is built are copies of like elements' compounds, so a missing competing phase is likelier than usual.", "In our tests on oxides, the gap in r²SCAN with a U missed measured ones by 0.5 eV on average, and was about as often too wide as too narrow.", "r²SCAN+U+rVV10 can choose the wrong magnetic order, or give one to a crystal that really has none."], "caution": "Some of these results are doubtful; see the notes after them.", "values": {"sites": {"Fr1": {"Vzz_1e21_V_per_m2": -35.9, "asymmetry": 0.81}, "Fr2": {"Vzz_1e21_V_per_m2": 38.8, "asymmetry": 0.47}, "Co": {"Vzz_1e21_V_per_m2": 0.91, "asymmetry": 0.31, "Vzz_axis": "at 84° to its shortest bond (to O)", "isotope": "59Co", "quadrupole_coupling_size_MHz": 9.29, "highest_NQR_line_MHz": 1.97}, "O": {"Vzz_1e21_V_per_m2": -8.42, "asymmetry": 0.71, "isotope": "17O", "quadrupole_coupling_size_MHz": 5.21, "highest_NQR_line_MHz": 1.45}}}, "structure": {"cell": {"a": 10.523, "b": 6.659, "c": 6.693, "beta": 110.34}, "sites": [["Fr", "4i", 0.1907, 0, 0.5874], ["Fr", "4i", 0.3911, 0, 0.1697], ["Co", "2a", 0, 0, 0], ["O", "8j", 0.1057, 0.1915, 0.1675]], "relaxed_in": "r²SCAN+U+rVV10 (U = 2.3 eV on Co)", "starting_structure": "a guess, made by putting other elements into another crystal's structure, with its cell estimated from like compounds, by learned potentials and a fit to DFT's volumes"}, "ground_state": {"method": "r²SCAN+U+rVV10", "program": "dft", "energy_above_hull_meV_per_atom": 74, "magnetic_order": "antiferromagnetic"}, "notes_on_the_results": {"notes": ["By Löwdin's projections, Co's d orbitals hold 7.03 electrons, and dxy + dx²−y² − (dxz + dyz)/2 − dz² is −0.66, with z along the axis of Vzz. These counts move charge from anions to cations, so they compare only between sites with like neighbours, and to about 0.03 electron. A positive imbalance makes Vzz more positive, but uneven p orbitals, which aren't counted, often outweigh it.", "Where the asymmetry is near 1, Vzz's sign and axis say little.", "The remaining notes are on the crystal's structure and ground state.", "The electrons with a U may settle in several states, and this is the lowest that a search found in this cell."]}, "run_times": {"this_property": ["r²SCAN+U+rVV10 single point with electric field gradients (18 atoms, 90 k-points, spin-polarised): 59 s on 16 vCPUs (Intel Xeon).", "r²SCAN+U+rVV10 single point (18 atoms, 90 k-points, spin-polarised): 95 s on 16 vCPUs (Intel Xeon).", "Together these used 41 vCPU-minutes."]}}